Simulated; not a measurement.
{"property": "adsorption energy", "adsorbate": "pyrrole", "adsorbate_name": "pyrrole", "adsorbate_formula": "C4H5N", "surface": "Ir(111), with a quarter layer of O in fcc hollows (2×2)", "series": ["Adsorption of aromatic rings on Ir(111), with a quarter layer of O in fcc hollows (2×2), changing the ring", "Adsorption of pyrrole on metals with adsorbed O, changing the metal, with its usual cover of O"], "definition": "The energy of the slab with one adsorbate, less those of the relaxed clean slab and the free adsorbate, so that a negative one means binding. It has no zero-point, thermal or spin–orbit term.", "method": "Plane-wave PAW DFT, with a dipole correction and Gaussian smearing of 0.2 eV, extrapolated to none. r²SCAN+rVV10 relaxed the slabs at a cutoff of 570 eV with a shifted 2×2 mesh, and their energies are single points with a shifted 3×3 mesh. rev-vdW-DF2 and vdW-DF2 each relaxed the lowest structure and its references again, with no search of its own (so a looser form may be lower in it) and with the slab scaled to its own lattice, at 510 eV (570 for vdW-DF2). The free adsorbate is in a box, at Γ with 0.01 eV of smearing, relaxed from a conformer that the learned potential OrbMol chose. The DFT code's cutoffs are the middle of a smooth edge, and its single points have its search for lower electronic states. The slab's runs have no spin.", "slab": "The slab was cut from the bulk crystal, with 4 atomic layers. The lowest 2 are held at the bulk's places. Its cell has 64 Ir and 4 O, and one adsorbate on one side, which is 0.98 per nm².", "search": "The learned potential PET-MAD with D3 and another learned potential proposed poses from 240 starts and 64 further moves. DFT took a few steps in 10 trials, and went on to relax 3. The search was for the whole molecule, and didn't look for its reactions, whose products may lie much lower. Starts were put in contact, so a barrier may lie between the gas and a structure here.", "known_errors": "This sort of face wasn't checked against measurements. On others r²SCAN+rVV10 mostly bound small adsorbates too strongly, with mean errors of 23% for atoms, radicals and CO on bare metals, 31% for other molecules there and 41% on bare conducting compounds. Against the RPA on its own structures, on Cu, Ru, Mo and TiN, r²SCAN+rVV10 bound molecules more strongly by 0.42 eV on average (44%, in 38 cases), and atoms and radicals by 0.45 eV (12%, in 17). rev-vdW-DF2 did so by 21% and 13%. In 70 random cases, two searches that were at least as thorough as this one differed by over 0.05 eV in five (by up to 1.2 eV, or about 50%), and in a sixth only one of them found a minimum with the molecule whole. So a lower structure is missed in a few per cent or more. In 25 cases, 1.3 to 2 times the area moved the energy by 0.02 eV on average (1%), and 0.19 at most. On ten metallic faces two more held layers moved CO's and O's energies by 0.06 eV on average (2%), and by 0.13 at most. ", "adsorption_energy_eV": {"r²SCAN+rVV10": -2.23, "rev-vdW-DF2": -1.91, "vdW-DF2": -0.29}, "agreement": "The 3 functionals agree on the sign. They span 1.94 eV, or 87% of r²SCAN+rVV10's value.", "in_r²SCAN+rVV10": {"geometry": {"about": "A bond here is a distance within 0.4 Å of the sum of two covalent radii, or 0.3 Å with H.", "binding": "1 of its C is bonded to 1 O of the surface; 3 of its C are each bonded to 1 Ir of the surface; its N is bonded to 1 Ir of the surface. Within the slab 2 Ir–O bonds opened.", "bonds_to_the_surface": {"adsorbate C (which had bonds to 1 C, 1 H and 1 N) to surface O (which had bonds to 3 Ir)": {"ang": [1.34], "bond_index_ICOBI": [1.12]}, "adsorbate C (which had bonds to 2 C and 1 H) to surface Ir (which had 1 O among its neighbours)": {"ang": [2.1], "bond_index_ICOBI": [0.58]}, "adsorbate N (which had bonds to 2 C and 1 H) to surface Ir (which had 1 O among its neighbours)": {"ang": [2.1], "bond_index_ICOBI": [0.41]}, "adsorbate C (which had bonds to 1 C, 1 H and 1 N) to surface Ir": {"ang": [2.16], "bond_index_ICOBI": [0.47]}, "adsorbate C (which had bonds to 2 C and 1 H) to surface Ir": {"ang": [2.23], "bond_index_ICOBI": [0.41]}}, "height_of_its_lowest_N_over_the_outermost_O_ang": 0.55, "its_most_changed_bonds_free_and_adsorbed_ang": {"C–N": [[1.369, 1.561], [1.369, 1.465]], "C–C": [[1.375, 1.538], [1.418, 1.489], [1.374, 1.42]], "C–H": [[1.077, 1.105], [1.078, 1.088], [1.077, 1.083], [1.078, 1.083]]}, "largest_move_in_the_slab_but_for_H_ang": {"O": 1.44}, "shortest_distance_to_its_periodic_images_ang": 6.69}, "parts_of_the_energy_eV": {"straining_the_slab": 2.59, "straining_the_adsorbate": 4.34, "joining_the_two_in_those_shapes": -9.16}, "rVV10's_term_within_the_whole_eV": -0.65, "bader_charges_e": {"net_on_the_adsorbate's_atoms": 0.65, "at_its_closest_bonds_before_and_after": {"surface O (which had bonds to 3 Ir)": [-0.83, -1.08], "adsorbate N (which had bonds to 2 C and 1 H)": [-1.3, -0.99], "surface Ir (which had 1 O among its neighbours)": [0.23, 0.11], "adsorbate C (which had bonds to 1 C, 1 H and 1 N)": [0.39, 0.93]}}, "dipole_of_the_free_adsorbate_debye": 1.89, "work_function_clean_and_covered_eV": [5.76, 4.63], "d_band_centre_of_the_clean_site_from_the_fermi_level_eV": {"Ir": -2.52}, "other_relaxed_structures": [{"binding": "1 of its C is bonded to 1 O of the surface; 3 of its C are each bonded to 1 Ir of the surface; its N is bonded to 1 Ir of the surface. Within the slab 2 Ir–O bonds opened.", "closest_bonds": ["adsorbate C (which had bonds to 1 C, 1 H and 1 N) to surface O (which had bonds to 3 Ir), 1.34 Å", "adsorbate C (which had bonds to 1 C, 1 H and 1 N) to surface Ir, 2.12 Å"], "energy_from_the_same_zero_eV": -2.13}, {"binding": "1 of its C is bonded to 1 O of the surface; 2 of its C are each bonded to 1 Ir of the surface. It donates 1 hydrogen bond. Within the slab 2 Ir–O bonds opened.", "closest_bonds": ["adsorbate C (which had bonds to 2 C and 1 H) to surface O (which had bonds to 3 Ir), 1.37 Å", "adsorbate C (which had bonds to 1 C, 1 H and 1 N) to surface Ir, 2.14 Å"], "energy_from_the_same_zero_eV": -1.63}], "structure": {"about": "In Å, from the slab's nearest atom, with z along the outward normal.", "cell_ang": [[10.844, 0.0, 0.0], [-5.422, 9.391, 0.0], [0.0, 0.0, 29.0]], "adsorbate": ["C 3.48 -1.04 0.12", "C 2.49 0.06 0.00", "C 1.15 -0.54 0.45", "N 1.37 -2.01 -0.03", "C 2.80 -2.29 0.09", "H 4.46 -0.92 0.57", "H 2.75 0.98 0.51", "H 1.10 -0.59 1.55", "H 0.78 -2.67 0.47", "H 3.10 -3.19 0.60"], "nearest_atoms_of_the_slab": ["O 0.00 0.00 0.00", "Ir 2.44 0.33 -2.08", "Ir 1.03 -2.13 -2.09", "Ir 3.71 -2.05 -1.86", "O 6.51 -0.52 -0.77", "O 3.79 -5.23 -0.76", "Ir -0.27 0.25 -2.02", "Ir 5.14 0.30 -2.07", "Ir 2.39 -4.46 -2.07", "Ir 3.79 2.60 -2.05", "Ir -0.27 -4.44 -2.05", "Ir 6.47 -2.13 -2.02", "Ir 1.06 2.62 -2.10", "Ir 5.16 -4.39 -2.01", "O 3.76 4.18 -0.77", "Ir -1.66 -2.08 -2.11"]}}, "as_the_other_functionals_relaxed_it": {"rev-vdW-DF2": {"lattice_longer_by_percent": 0.6, "bond_from_its_C_to_O_ang": 1.35}, "vdW-DF2": {"lattice_longer_by_percent": 4.0, "bond_from_its_C_to_O_ang": 1.35}}, "orbital_levels_from_the_vacuum_eV": {"about": "An empty level within 1.2 eV of the vacuum is left out.", "r²SCAN+rVV10": {"free_adsorbate": {"highest_filled": -5.29}}}, "runs_below": "They are those on the slab with its adsorbate, and any that ran out of memory. The references' had like inputs, and are left out with their warnings. The first steps were stopped after six on purpose, which the DFT code can call a failure.", "run_times": ["relaxations with a learned potential, and not DFT (78 atoms): 37 s on one shared H100.", "search for poses with the learned potential PET-MAD-S 1.6.0 and D3 (78 atoms): 744 s on 16 vCPUs (Intel Xeon).", "r²SCAN+rVV10 first steps from several poses in the DFT code, 3 runs (78 atoms): 414 to 2,681 s each on 8 vCPUs (AMD EPYC, Intel Xeon).", "r²SCAN+rVV10 relaxation, 3 runs (78 atoms): 153 to 271 s each on 8 vCPUs (AMD EPYC).", "r²SCAN+rVV10 single point, 3 runs (78 atoms): 458 to 827 s each on 8 vCPUs (AMD EPYC, Intel Xeon).", "rev-vdW-DF2 relaxation (78 atoms): 263 s on 8 vCPUs (Intel Xeon).", "rev-vdW-DF2 single point (78 atoms): 362 s on 8 vCPUs (Intel Xeon).", "vdW-DF2 relaxation (78 atoms): 470 s on 8 vCPUs (Intel Xeon).", "vdW-DF2 single point (78 atoms): 192 s on 16 vCPUs (Intel Xeon)."]}